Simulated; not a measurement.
{"formula": "Ru5Al4Si", "space_group": "P4/mmm", "property": "orbital make-up of the electronic states", "method": {"name": "r²SCAN, with Löwdin's projections of the states", "program": "our DFT code", "known_error": "In our tests on 61 crystals, our DFT code and VASP agreed within 0.05 eV on a centre and 1 point on a share nine times in ten, but another choice of orbitals often changes a share by 10 to 60% of itself, and typically moves a centre by 0.1 eV, or by 0.3 for an early metal's d and 0.7 for a metal's p."}, "notes": ["Our DFT code projects the states on free atoms' orbitals, made orthogonal by Löwdin's method, and our own script averages over energy, so counts and shares are approximate.", "A shell's centre is the mean energy of the middle 80% of its filled states, over all its element's atoms, and its marks are the means around their 10% and 90% points. Its count includes its share of the bonds, so a formally empty shell has one too.", "Energies are from the Fermi level, and states are counted down to −12 eV, or −17 for Al 3p and Si 3p. A shell may have gaps between its marks, so its centre is a mean and needn't be a level. Weight in a distant band can pull a mark far out, and the centre too.", "Densities of states are of both spins, and are converged to about 5%, except beside narrow peaks and in dips. Those at the Fermi level are averaged over about 0.1 eV, so beside a steep edge they take in its tail.", "The rest of the states lies in shells that aren't named, such as most elements' outer s, or in no orbital, as between the atoms. Most metals' empty p shells aren't projected on, so their neighbours' counts and shares take in part of that weight."], "structure": {"cell": {"a": 2.96, "c": 14.882}, "sites": [["Ru", "1a", 0, 0, 0], ["Ru", "2g", 0, 0, 0.202], ["Ru", "2g", 0, 0, 0.4065], ["Al", "2h", 0.5, 0.5, 0.1004], ["Al", "2h", 0.5, 0.5, 0.3006], ["Si", "1d", 0.5, 0.5, 0.5]], "relaxed_in": "r²SCAN", "starting_structure": "a calculated one from the Alexandria database"}, "values": {"filled_shells": {"Ru 4d": {"electrons_per_atom": 7.6, "centre_eV": -2.3, "lower_mark_eV": -5.2, "upper_mark_eV": -0.5}, "Al 3p": {"electrons_per_atom": 2.0, "centre_eV": -3.79, "lower_mark_eV": -7.3, "upper_mark_eV": -1.0}, "Si 3p": {"electrons_per_atom": 2.5, "centre_eV": -4.68, "lower_mark_eV": -7.9, "upper_mark_eV": -1.6}}, "states_at_the_fermi_level_per_eV_per_atom": 0.66, "mean_states_per_eV_per_atom_in_ranges_from_the_fermi_level": {"−1.5 to 0 eV": 1.11, "−0.3 to 0 eV": 0.74, "0 to 0.3 eV": 0.52, "0 to 1.5 eV": 0.23}, "shares_at_the_fermi_level_percent": {"Ru 4d": 85, "Al 3p": 9, "Si 3p": 2, "the rest": 5}, "states_at_the_fermi_level_per_eV_per_atom_of_its_element": {"Ru 4d": 1.11, "Al 3p": 0.15, "Si 3p": 0.11}}, "ground_state": {"method": "r²SCAN", "program": "our DFT code", "energy_above_hull_meV_per_atom": 13, "magnetic_order": "none"}, "notes_on_the_results": {"notes": ["Within 1.5 eV of the Fermi level the density of states, per eV and atom and averaged over about 0.1 eV, is highest (1.47) at −1.15 eV. It stays above half of that from −2.48 to −0.12 eV, which reaches beyond those 1.5 eV. Within 1.5 eV of the Fermi level it is lowest (0.12) at the upper end of that range."]}, "run_times": {"this_property": ["Our DFT code, r²SCAN single point with density of states (10 atoms, 432 k-points, 2,420-point k-mesh for the density of states): 13 s on 16 vCPUs (AMD EPYC)."]}}